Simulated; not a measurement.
{"formula": "BaCaMgAsP", "space_group": "Cmc2_1", "property": "point defect", "of": {"defect": "O on P's site"}, "method": {"name": "r²SCAN+rVV10 supercell at one k-point, searched from several starting structures in PBEsol, corrected for its size, and set against HSE06's band edges", "program": "VASP 6.6.1, with our DFT code for the band edges and the permittivity, and pydefect 0.10.1 for the correction"}, "notes": ["Charges from +1 to −1 were calculated, in a supercell of 50 atoms whose images lie 11.3 Å apart. There, at one mean-value k-point, away from Γ, VASP relaxed twelve defect structures with PBEsol, and then, with r²SCAN+rVV10, the best at each charge that the defect held. A relaxation stops, often at its first step in the second functional, once it is predicted to gain under 4 meV more in the first or 8 meV in the second, and that gain is counted. One that runs out of steps may have up to 50 meV left. The size correction (after Kumagai and Oba) uses a static permittivity of 14.7 to 17.4 by axis.", "O₂ is taken as no richer than at 1000 K and 1 bar, and all else is at 0 K."], "caution": "Some of these results are doubtful; see the notes after them.", "structure": {"cell": {"a": 4.394, "b": 17.381, "c": 7.118}, "sites": [["Ba", "4a", 0, 0.2018, 0], ["Ca", "4a", 0, 0.0287, 0.309], ["Mg", "4a", 0, 0.4066, 0.1412], ["As", "4a", 0, 0.4443, 0.5171], ["P", "4a", 0, 0.1613, 0.5511]], "relaxed_in": "r²SCAN+rVV10", "starting_structure": "a calculated one from the Open Quantum Materials Database"}, "values": {"host_band_gap_eV": 1.31, "stable_charges": [1, 0], "transition_levels": [{"charges": "+1/0", "above_valence_band_eV": 1.18, "below_conduction_band_eV": 0.14}], "formation_energy_with_fermi_level_at_valence_band_top_eV": {"+1": 1.03, "0": 2.21, "-1": 4.14}, "formation_energy_with_fermi_level_in_mid_gap_eV": 1.69, "growth_for_these_energies": {"favours_the_defect": "most", "chemical_potentials_from_elements_at_0_K_eV": {"O": -6.05, "P": -2.52}, "in_equilibrium_with": ["solid BaCaMgAs₂ from OQMD", "solid BaCaMgP₂ from OQMD", "solid Ba₂Mg₁₇ from the Materials Project", "solid MgO from the Materials Project", "solid CaMg₂P₂ (structure by analogy)", "solid Ba₂Ca₂As₂O from Alexandria"]}, "unpaired_electrons": {"+1": 0, "0": 1}}, "ground_state": {"method": "r²SCAN+rVV10", "program": "our DFT code", "energy_above_hull_meV_per_atom": 4, "magnetic_order": "none"}, "notes_on_the_results": {"notes": ["Aligned by the mean electrostatic potential, HSE06's valence-band top lies 0.21 eV below r²SCAN+rVV10's, and its conduction-band bottom 0.11 eV above r²SCAN+rVV10's, whose gap is 1.00 eV with the supercell's settings. Unless it is said below, a deep level stays put while those edges move, so its depth changes by that edge's shift.", "At a charge of +1, it has 2 Mg at 2.05 Å, 2 Ca at 2.34 to 2.73 Å and 1 Ba at 3.22 Å, where P had 2 Mg at 2.57 Å, 1 Ca at 2.88 Å and 3 Ba at 3.26 Å (of which 2 Ba are now 4.21 Å away), and lies 1.1 Å off the site. At a charge of 0, with one unpaired electron and 68% of the atoms' spin on one O and three Ba, it has 2 Mg at 2.01 to 2.04 Å, 2 Ca at 2.30 to 2.41 Å and 1 Ba at 3.18 Å, where P had 2 Mg at 2.57 Å, 1 Ca at 2.88 Å and 3 Ba at 3.26 Å (of which 2 Ba are now 4.40 to 4.51 Å away), and lies 1.4 Å off the site.", "These energies put the crystal 4 meV per atom above its competing phases of other formulas, which is within the functional's error, so it is taken as level with them, which narrows the chemical potentials' range or fixes them.", "At a charge of −1, where it isn't stable, the last carriers may be the band's own, which only so small a cell holds near the defect. Only the nearest neighbours are listed, so longer bonds may be left out.", "The remaining notes are on the crystal's structure and ground state.", "At its size, the gap in r²SCAN+rVV10 is typically 20 to 40% too narrow, by our tests, and can be under half the real one."], "on_the_method": {"known_error": "Twenty donors' levels were 0.15 eV from measured ones on average, but the seven deeper than 0.1 eV were 0.4 off and the worst 1.4; formation energies were 0.5 eV off for Schottky and Frenkel pairs, nearly all in halides, and a like calculation of neutral oxygen vacancies was 0.8 eV off."}}, "run_times": {"this_property": ["Our DFT code, r²SCAN single point, 2 runs (10 atoms): 15 s (40 k-points) and 27 s (162 k-points) on 4 vCPUs (AMD EPYC).", "Our DFT code, r²SCAN single point with band energies, 2 runs (10 atoms, 40 k-points): 12 s (bands at 8 k-points) and 29 s (bands at 63 k-points) on 4 vCPUs (AMD EPYC).", "Our DFT code, HSE06 single point with band energies (10 atoms, 48 k-points, bands at 2 k-points): 2.2 min on 16 vCPUs (Intel Xeon).", "Our DFT code, r²SCAN single point with band energies (10 atoms, 80 k-points, bands at 4 k-points): 15 s on 4 vCPUs (Intel Xeon).", "Our DFT code, r²SCAN DFPT Γ-point phonons, permittivity and Born charges with their ground state (10 atoms, 120 k-points, further k-points of its own for the field's response): 2.9 min on 16 vCPUs (Intel Xeon).", "pydefect, finite-size charge corrections, 11 runs: 2 to 3 s each on 4 vCPUs, summing to 30 s.", "Its runs, timed or not, include those on the perfect crystal, and any on an element, but not those behind its hull of competing phases."]}}